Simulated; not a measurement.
{"formula": "CoMnS3", "space_group": "P-1", "property": "electronic permittivity and Born charges", "method": {"name": "HSE06 perturbation theory, with the ions held, on the structure from r²SCAN, in its magnetic order", "program": "dft", "known_error": "In our tests of HSE06 on 15 magnetic insulators, beside four in which it gave no value or didn't finish, the electronic permittivity was typically 6% from the measured one, and no crystal's mean error was much over 10%, except in two compounds of Eu, whose values were 20 and 51% too high."}, "notes": ["HSE06, or a U, can also open a gap in a crystal that is really a metal, and an insulator's response then doesn't apply to it.", "The indices and the reflectance, at normal incidence, hold well below the gap and above the vibrations, and the polarisability is by Clausius and Mossotti's relation. A single permittivity is a mean over directions, and the single index and the reflectance follow from the mean electronic permittivity. The principal indices are listed lowest first, and the birefringence is their spread.", "Tensors have x along a and y in the plane of a and b, and a Born tensor is that of the atom at its site's listed position, with a row for each direction of the field. An element's sites are numbered in the structure's order.", "The structure's stability wasn't tested in HSE06.", "The remaining notes are on the crystal's structure and ground state.", "r²SCAN can give a metal moments that are too large, or that the real one lacks, and can choose the wrong order."], "caution": "Some of these results are doubtful; see the notes after them.", "structure": {"cell": {"a": 3.41, "b": 5.847, "c": 8.578, "alpha": 74.91, "beta": 85.49, "gamma": 88.59}, "sites": [["Co", "2i", 0.2466, 0.2375, 0.0097], ["Mn", "2i", 0.2279, 0.3545, 0.6558], ["S", "2i", 0.2267, 0.5391, 0.1378], ["S", "2i", 0.2657, 0.9771, 0.8578], ["S", "2i", 0.2685, 0.7438, 0.5022]], "relaxed_in": "r²SCAN", "starting_structure": "a calculated one from the Alexandria database"}, "values": {"electronic_permittivity": 13.4, "refractive_index": 3.66, "principal_refractive_indices": [3.269, 3.715, 3.959], "birefringence": 0.69, "reflectance_below_the_gap": 0.326, "electronic_polarisability_Å3_per_formula_unit": 15.8, "electronic_permittivity_tensor": [[14.9, -0.4, -1.5], [-0.4, 12.7, -1.5], [-1.5, -1.5, 12.6]], "born_charges_e": [{"site": "Co", "mean": 1.15, "tensor": [[1.81, -0.07, 0.18], [-0.07, 2.01, 0.43], [0.26, -0.02, -0.37]]}, {"site": "Mn", "mean": 2.42, "tensor": [[2.36, -0.06, -0.01], [-0.44, 1.09, -0.42], [-0.19, -0.3, 3.8]]}, {"site": "S1", "mean": -1.64, "tensor": [[-2.33, 0.31, 0.37], [0.34, -1.2, -0.18], [0.39, -0.38, -1.39]]}, {"site": "S2", "mean": -0.85, "tensor": [[-0.52, -0.04, -0.16], [-0.02, -1.53, 0.2], [-0.24, 0.56, -0.5]]}, {"site": "S3", "mean": -1.07, "tensor": [[-1.31, -0.14, -0.38], [0.19, -0.37, -0.03], [-0.21, 0.14, -1.53]]}]}, "ground_state": {"method": "r²SCAN", "program": "dft", "energy_above_hull_meV_per_atom": 73, "magnetic_order": "antiferromagnetic"}, "notes_on_the_results": {"notes": ["The crystal has no gap in r²SCAN, and a separate run found one of 0.43 eV in HSE06. If this gap lies between the filled and the empty d levels of Co, HSE06 may overstate it, since in pyrite it sets such levels over 1 eV farther apart than GW does (Zhang and Jiang, 2021, Front. Chem. 9, 747972).", "Where the gap without exact exchange is narrow or closed, as it is here, HSE06's electronic permittivity can be far off.", "The remaining notes are on the crystal's structure and ground state.", "The crystal's relaxation began in space group P2_1/m with 10 atoms in the primitive cell, and didn't keep that symmetry.", "Against the structure on which the magnetic orders were first compared, the lowest one's relaxation strains the crystal by up to 4.7% and shifts atoms by up to 0.11 Å.", "The ground state's bands, in r²SCAN, touch or overlap only slightly, and that functional can close a real gap."]}, "run_times": {"this_property": ["HSE06 single point (20 atoms, 32 k-points, spin-polarised): 64 s on 16 vCPUs (AMD EPYC).", "HSE06 DFPT permittivity and Born charges with their ground state (20 atoms, 32 k-points, further k-points of its own for the field's response, spin-polarised): 53 min on 32 vCPUs (AMD EPYC).", "Together these used 28 vCPU-hours."]}}